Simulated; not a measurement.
{"formula": "CaLa3Au2", "space_group": "Pmc2_1", "property": "surface energy and work function", "of": {"face": "(0 1 0)", "termination": "Ca, with Au at 0.71 Å beneath it as cut"}, "method": {"name": "r²SCAN on a slab", "program": "dft", "known_error": "In our r²SCAN tests, work functions were 0.2 eV too low on average and up to 0.7 (37 faces of 16 crystals), and five elements' mean surface energies within 21% of measurement; compounds' are untested."}, "notes": ["The surface stress is rough: in our test on one face of a metal, it went from 0.8 to 1.9 N/m with the mesh and the thickness.", "The cut breaks 10.3 Ca–Au (3.80 Å), 10.3 Ca–La (3.63 Å) and 5.1 La–Au (3.05 Å) bonds per nm², for the two new faces together.", "The slab is bare and stoichiometric. A learned potential (PET-OMat) chose its cut and starting positions, from which r²SCAN relaxed it. A reconstruction may have been missed, and no other thickness was tried.", "The values leave out spin–orbit coupling."], "values": {"surface_energy_J_per_m2": 0.72, "work_function_eV": 2.59, "tensile_surface_stress_averaged_over_directions_N_per_m": 0.5, "outer_atoms_move_out_from_slab_middle_A": {"Ca": -0.06}}, "structure": {"cell": {"a": 5.152, "b": 9.356, "c": 7.543}, "sites": [["Ca", "2a", 0, 0.075, 0], ["La", "2a", 0, 0.3388, 0.3565], ["La", "2b", 0.5, 0.1656, 0.66], ["La", "2b", 0.5, 0.4145, 0.0126], ["Au", "2a", 0, 0.3422, 0.7626], ["Au", "2b", 0.5, 0.1508, 0.2571]], "relaxed_in": "r²SCAN", "starting_structure": "a calculated one from the Alexandria database", "slab": {"atoms": 24, "thickness_A": 18.7, "surface_cell": {"a": 5.15, "b": 7.54, "gamma": 90.0}}}, "ground_state": {"method": "r²SCAN", "program": "dft", "energy_above_hull_meV_per_atom": 12, "magnetic_order": "none"}, "run_times": {"this_property": ["The learned potential PET-OMat, first guess at the structure, which DFT may not use (12 atoms): 9 s on 4 vCPUs (AMD EPYC).", "The learned potential PET-OMat, screening and relaxations of candidate slabs, 3 runs (at most 112 atoms): from 51 s (1 face) to 4.6 min (13 faces) on 16 vCPUs (AMD EPYC), summing to 6.6 min.", "r²SCAN relaxation in a fixed cell, 5 runs (24 atoms, cell with vacuum): from 42 s (21 k-points, 6 steps) to 2.9 min (21 k-points, 5 steps) on 16 vCPUs, summing to 7.6 min.", "r²SCAN single point, 8 runs: from 37 s (12 atoms, 660 k-points) to 97 s (24 atoms, 55 k-points, cell with vacuum) on 16 vCPUs, summing to 8.2 min.", "Together these used 6.0 vCPU-hours.", "These runs were for 5 cuts of its faces together."]}}